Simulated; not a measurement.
{"formula": "Cu2WS4", "space_group": "P-42m", "property": "Seebeck coefficient against doping and temperature", "of": {"carriers": "electrons"}, "method": {"name": "Boltzmann equation at a constant relaxation time, on HSE06's bands with spin–orbit coupling, as our own script fitted them to its levels and r²SCAN's", "program": "The DFT code and BoltzTraP2 26.3.1", "known_error": "In our only tests with gaps over 1 eV in r²SCAN, on three oxides and TiCoSb, whose gaps reach 2.2 eV, it fell short of all 14 measured coefficients, typically by a third."}, "notes": ["BoltzTraP2 interpolated the bands from 147 k-points that symmetry leaves distinct, and misses further points near the edges by about 1 meV.", "Each mass is that of one parabolic band with as many electrons and the same conductivity or Seebeck coefficient.", "The values without an axis are for grains of all orientations side by side.", "While one sign of carrier conducts, the coefficient depends on how the relaxation time changes with energy, and not on its length. The second set of values has scattering in proportion to the density of states, which in doped crystals missed measurements by more, nearly always falling short, and sometimes had the wrong sign.", "The highest power factor is sought among the dopings of 10¹⁷ to 10²¹ per cm³ that give the coefficient the carriers' own sign, and leave the Fermi level within 0.5 eV of the gap.", "Doping only moves the Fermi level in the static crystal's bands, which is crude at 10²¹ per cm³. Phonon drag and polarons are left out, and whether the crystal can be so doped or so heated isn't calculated.", "The remaining notes are on the crystal's structure and ground state.", "r²SCAN+rVV10 puts Cu's and Ag's filled d levels too high, so such a compound's gap is typically 0.6 to 1.1 eV too narrow, and can close."], "caution": "The crystal's structure or ground state is in some doubt; see the notes after the results.", "structure": {"cell": {"a": 5.384, "c": 5.188}, "sites": [["Cu", "2e", 0.5, 0, 0], ["W", "1a", 0, 0, 0], ["S", "4n", 0.2394, 0.2394, 0.2487]], "relaxed_in": "r²SCAN+rVV10", "starting_structure": "a calculated one from the Materials Project"}, "values": {"net_doping_per_cm3": [1e+18, 1e+19, 1e+20, 1e+21], "seebeck_coefficient_microvolt_per_K": {"300 K": [-570, -372, -183, -59], "600 K": [-662, -464, -270, -108], "900 K": [-719, -521, -325, -146]}, "seebeck_coefficient_with_scattering_by_density_of_states_microvolt_per_K": {"300 K": [-526, -329, -142, -4], "600 K": [-602, -404, -209, -37], "900 K": [-650, -451, -255, -72]}, "seebeck_coefficient_by_axis_microvolt_per_K": {"a": {"300 K": [-567, -369, -181, -60], "600 K": [-660, -462, -268, -108], "900 K": [-717, -519, -323, -145]}, "c": {"300 K": [-574, -377, -186, -59], "600 K": [-665, -467, -272, -109], "900 K": [-721, -522, -326, -147]}}, "conductivity_over_relaxation_time_1e18_per_ohm_m_s": {"300 K": [0.023, 0.23, 2.4, 22], "600 K": [0.022, 0.22, 2.2, 19], "900 K": [0.019, 0.19, 1.9, 16]}, "conductivity_over_relaxation_time_by_axis_1e18_per_ohm_m_s": {"a": {"300 K": [0.02, 0.2, 2.0, 18], "600 K": [0.019, 0.19, 1.8, 16], "900 K": [0.016, 0.16, 1.6, 13]}, "c": {"300 K": [0.03, 0.3, 3.1, 29], "600 K": [0.03, 0.3, 3.0, 26], "900 K": [0.026, 0.26, 2.5, 22]}}, "fermi_level_above_the_conduction_band_bottom_eV": {"300 K": [-0.11, -0.05, 0.02, 0.19], "600 K": [-0.27, -0.15, -0.02, 0.16], "900 K": [-0.46, -0.28, -0.1, 0.12]}, "conductivity_mass_in_electron_masses": {"300 K": [1.2, 1.2, 1.2, 1.3], "600 K": [1.3, 1.3, 1.3, 1.5], "900 K": [1.5, 1.5, 1.5, 1.8]}, "seebeck_mass_in_electron_masses": {"300 K": [1.8, 1.8, 1.8, 2.0], "600 K": [1.8, 1.9, 1.9, 2.0], "900 K": [1.9, 1.9, 1.9, 2.0]}, "highest_power_factor_over_relaxation_time_1e10_W_per_m_K2_s": {"300 K": 8.6, "600 K": 23, "900 K": 35}, "doping_at_that_power_factor_per_cm3": {"300 K": 2e+20, "600 K": 6e+20, "900 K": 8e+20}, "seebeck_coefficient_at_that_power_factor_microvolt_per_K": {"300 K": -131, "600 K": -140, "900 K": -164}, "gap_of_these_bands_eV": 2.14}, "ground_state": {"method": "r²SCAN+rVV10", "program": "dft", "energy_above_hull_meV_per_atom": 46, "magnetic_order": "none"}, "notes_on_the_results": {"notes": ["The bands are r²SCAN's, corrected by a fit to HSE06's own levels at 50 k-points. Near the edges the fit misses a point that is left out of it by about 4 meV, on average.", "The bands have a gap of 2.14 eV, against a gap of 1.44 eV in r²SCAN with spin–orbit coupling.", "Within 0.3 eV of their bottom, the conduction bands have minima at X (2 valleys), at Z (one valley, 0.21 eV higher) and at Γ (one valley, in one spin–orbit branch, 0.26 eV higher). Valleys with a barrier of under 15 meV between them count as one. Where the coupling parts the spins, a valley that is named for a point may lie beside it.", "The remaining notes are on the crystal's structure and ground state.", "Another structure of this formula, a measured one (COD 7117863) in space group I-42m, lies 7 meV per atom below the crystal."]}, "run_times": {"this_property": ["r²SCAN single point, 2 runs (7 atoms): 8 s (54 k-points) and 13 s (250 k-points) on 4 vCPUs (AMD EPYC).", "r²SCAN single point with band energies, 2 runs (7 atoms, 54 k-points): 7 s (bands at 28 k-points) and 11 s (bands at 59 k-points) on 4 vCPUs (AMD EPYC).", "r²SCAN+SOC single point with band energies, 2 runs (7 atoms, 54 k-points): 9 s (bands at 36 k-points) and 19 s (bands at 115 k-points) on 16 vCPUs (AMD EPYC).", "r²SCAN+SOC single point with band energies, 4 runs (7 atoms, 54 k-points): from 12 s (bands at 4 k-points) to 17 s (bands at 20 k-points) on 4 vCPUs (AMD EPYC), summing to 57 s.", "Gaussian-process model of a hybrid's correction to the bands, 3 runs: 1 s each on 4 vCPUs (Intel Xeon), summing to 3 s.", "HSE06+SOC single point with band energies, 2 runs (7 atoms, 36 k-points, light settings): 70 s (bands at 18 k-points) and 1.8 min (bands at 23 k-points) on 16 vCPUs (AMD EPYC).", "BoltzTraP2, band interpolation and Boltzmann transport (7 atoms, 14 bands, 147 irreducible k-points): 6 s on 4 vCPUs (Intel Xeon).", "BoltzTraP2, band interpolation and search for valleys (7 atoms, 14 bands, 147 irreducible k-points): 3 s on 4 vCPUs (Intel Xeon).", "Together these used 62 vCPU-minutes."]}}